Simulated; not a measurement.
{"formula": "KEuSiS4", "space_group": "P2_1", "property": "relaxed structure and ground state", "method": {"name": "PBE", "program": "dft", "in_general": "The crystal is relaxed with density functional theory in a plane-wave PAW code, using PBE, a GGA functional, with spin. DFT starts from a learned potential's guess (PET-MAD or PET-OMat) where that lies near the starting structure, and from the starting structure too where the guess goes far. A few collinear magnetic orders are tried wherever a moment survives, and the relaxation keeps the starting symmetry unless such an order lowers it. All this is at 0 K, for perfectly ordered crystals, without zero-point energy, spin–orbit coupling, a Hubbard U or long-range dispersion forces.", "caveats": ["The ground state's runs didn't search the filling of the open d or f shell, so a state of lower energy, perhaps with a gap, may have been missed."]}, "caution": "Some of these results are doubtful; see the notes after them.", "values": {"volume_Å3_per_atom": 26.58, "density_g_per_cm3": 3.1, "formation_energy_eV_per_atom": -1.297, "band_gap_eV": 0.0, "magnetic_order": "ferromagnetic", "net_spin_moment_μB_per_formula_unit": 6.0, "largest_atomic_spin_moment_μB": 6.38}, "structure": {"cell": {"a": 6.625, "b": 6.705, "c": 8.766, "beta": 107.12}, "sites": [["K", "2a", 0.2276, 0, 0.4334], ["Eu", "2a", 0.2693, 0.03, 0.9466], ["Si", "2a", 0.2781, 0.4837, 0.1787], ["S", "2a", 0.0855, 0.4318, 0.9396], ["S", "2a", 0.0848, 0.4819, 0.3323], ["S", "2a", 0.4854, 0.7556, 0.773], ["S", "2a", 0.4649, 0.7493, 0.2052]], "relaxed_in": "PBE", "starting_structure": "a measured one from the Crystallography Open Database", "before_relaxation": {"space_group": "P2_1", "cell": {"a": 6.426, "b": 6.582, "c": 8.566, "beta": 107.83}, "sites": [["K", "2a", 0.2251, 0, 0.434], ["Eu", "2a", 0.2701, 0.02, 0.9493], ["Si", "2a", 0.2835, 0.4871, 0.18], ["S", "2a", 0.0858, 0.441, 0.9343], ["S", "2a", 0.0884, 0.4863, 0.3355], ["S", "2a", 0.4795, 0.751, 0.7733], ["S", "2a", 0.4811, 0.7504, 0.2095]]}}, "measured": ["Measured at 170 K: a = 6.426 Å, b = 6.582 Å, c = 8.566 Å and β = 107.83° (Evenson and Dorhout, Inorganic Chemistry, 2001; COD 4319634). The relaxed volume is 7.9% larger. In the measured cell, the relaxed fractional coordinates put every atom within 0.10 Å of its measured place."], "notes_on_the_results": {"notes": ["Relaxed KEuSiS₄: space group P2_1, 14 atoms in the primitive cell, 26.58 Å³ per atom, 3.10 g/cm³", "Neighbours: K has 8 S at 3.32 to 3.64 Å. Eu has 7 S at 2.86 to 3.01 Å. Si has 4 S (1 at 2.11 and 3 at 2.14 Å) [SiS₄ tetrahedron, angles 102 to 115°]. S1 has 1 Si at 2.14 Å, 2 Eu at 2.89 and 2.95 Å and 1 K at 3.35 Å. S2 has 1 Si at 2.11 Å, 1 Eu at 2.86 Å and 3 K (1 at 3.32, 1 at 3.41 and 1 at 3.64 Å). S3 and S4 have 1 Si at 2.14 Å, 2 Eu at 2.90 to 3.01 Å and 2 K at 3.34 to 3.63 Å. The shortest Eu–Si distance is 3.48 Å and K–Si 3.97 Å.", "Formation energy: −1.297 eV per atom, from bcc K (space group Im-3m), bcc Eu (space group Im-3m, antiferromagnetic in PBE), Si (space group Fd-3m) and orthorhombic S₈ (space group Fddd).", "A moment of about 6 μB marks Eu as trivalent, or nearly so. The real trivalent ion has no moment in its ground state, since its orbital moment, which is left out here, cancels its spin. PBE also puts its one empty majority-spin 4f level at or just above the Fermi level, which closes any real gap or makes it far too narrow.", "Magnetism: undecided, since the lowest states are too close to rank with confidence. One has opposed spins and no net moment, and the results here are for another, which is ferromagnetic, with a net moment of 6.00 μB per formula unit (μ₀M = 0.376 T). The moments within atomic spheres, whose radii are about 0.4 of each atom's shortest bond and so grow with it, are Eu 6.38, S1 −0.07, S2 −0.05, S3 −0.07, S4 −0.08 μB.", "This is the lowest state found from 11 collinear starts. On the structure relaxed from parallel spins, rougher runs with fewer k-points give the states these energies in meV per Eu, by the share of Eu–Eu pairs that are opposed: parallel, 0; none at 4.45 Å, none at 5.18 Å and all at 8.30 Å, +1.5; 1/4 at 4.45 Å, 1/4 at 5.18 Å and 1/4 at 8.30 Å, +14.1; half at 4.45 Å, half at 5.18 Å and half at 8.30 Å, +17.1; all at 4.45 Å, none at 5.18 Å and all at 8.30 Å, +21. With the full k-points, and relaxed only where that promised a gain, the best other state lies 1.5 meV per Eu higher. The list leaves out further states, from +18.0 up.", "Band gap (PBE): none, as the valence and conduction bands overlap, by at least 0.12 eV. The density of states at the Fermi level, averaged over about 0.1 eV, is 0.72 per eV per atom. Its spin polarisation is 100%, in favour of the majority spin. It is a half-metal: the minority spin has a gap of 3.50 eV, with the Fermi level 0.20 eV above the gap's lower edge. But PBE puts europium's filled 4f states too high, which often closes a gap, and makes what is said of the two spins unreliable. The electrons here nearly fill whole bands, so the real crystal may well be a semiconductor."], "on_the_method": {"caveats": ["A moment of about 6 μB marks Eu as trivalent, or nearly so. The real trivalent ion has no moment in its ground state, since its orbital moment, which is left out here, cancels its spin. PBE also puts its one empty majority-spin 4f level at or just above the Fermi level, which closes any real gap or makes it far too narrow.", "The density of states at the Fermi level, averaged over about 0.1 eV, is 0.72 per eV per atom. Its spin polarisation is 100%, in favour of the majority spin. It is a half-metal: the minority spin has a gap of 3.50 eV, with the Fermi level 0.20 eV above the gap's lower edge. But PBE puts europium's filled 4f states too high, which often closes a gap, and makes what is said of the two spins unreliable."]}}, "run_times": {"this_calculation": ["PBE single point, 2 runs (14 atoms, spin-polarised): 21 s (24 k-points) and 36 s (90 k-points, light settings) on 4 vCPUs (Intel Xeon).", "PBE single point, 17 runs (spin-polarised): from 13 s (14 atoms, 96 k-points, light settings) to 1.9 min (28 atoms, 48 k-points, light settings) on 16 vCPUs, summing to 12 min.", "PBE relaxation (14 atoms, 120 k-points, spin-polarised, 6 steps): 24 s on 16 vCPUs (AMD EPYC).", "PBE single point with band energies, 2 runs (14 atoms, 240 k-points, spin-polarised): 28 s (bands at 42 k-points) and 46 s (bands at 192 k-points) on 16 vCPUs (AMD EPYC).", "Together these used 3.8 vCPU-hours."]}}